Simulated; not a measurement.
{"formula": "Bi2Te3", "space_group": "R-3m", "property": "band gap under pressure", "method": {"name": "r²SCAN+rVV10, from cells of slightly less and more volume with the shape and atoms relaxed, at 0 K", "program": "dft", "known_error": "In our tests of r²SCAN on nine mostly stiff crystals without moments, the gap's dE/d ln V was on average 1.0 eV from the measured one and its dE/dP 7 meV per GPa, though a soft crystal's error per GPa can be many times that."}, "notes": ["Its molecules, chains or layers are only weakly bound to one another, so the modulus, and any slope per GPa, is rough.", "The remaining notes are on the crystal's structure and ground state.", "The ground state's two gaps alone don't show whether spin–orbit coupling has inverted the bands.", "Without spin–orbit coupling, the gap in r²SCAN+rVV10 of a compound of Pb, Bi or Po can be far wider than the real one, as it is in PbTe and Bi₂Te₃.", "With spin–orbit coupling a gap in r²SCAN+rVV10 is usually too narrow, unless the bands are inverted, so it needn't be nearer the real one than the gap without."], "caution": "Some of these results are doubtful; see the notes after them.", "values": {"gap_slope_with_pressure_meV_per_GPa": -136, "gap_slope_with_log_volume_eV": 3.7, "least_direct_gap_slope_with_log_volume_eV": 3.7, "hydrostatic_bulk_modulus_GPa": 27.2}, "measured": ["The measured bulk modulus is 37.4 GPa, at room temperature (quoted by Chen et al., Applied Physics Letters, 2011).", "Crystals usually soften as they warm, so a modulus that is measured at room temperature tends to lie below the true one at 0 K.", "Measured: bulk modulus 28.1 GPa (powder, equation-of-state fit below 3.2 GPa).", "Measured: pressure slope of the gap -20 meV/GPa."], "structure": {"cell": {"a": 4.393, "c": 31.47}, "sites": [["Bi", "6c", 0, 0, 0.3982], ["Te", "3a", 0, 0, 0], ["Te", "6c", 0, 0, 0.2141]], "relaxed_in": "r²SCAN+rVV10", "starting_structure": "a measured one from the Crystallography Open Database"}, "ground_state": {"method": "r²SCAN+rVV10", "program": "dft", "energy_above_hull_meV_per_atom": 0, "band_gap_eV": 0.7, "band_gap_with_spin_orbit_eV": 0.07, "magnetic_order": "none"}, "notes_on_the_results": {"notes": ["With 2% less and more volume (steps of 0.02 in ln V), and the shape and atoms relaxed, the pressure changes by +0.61 and −0.48 GPa, which is a bulk modulus of 27.2 GPa. Each 1% of volume changes a by 0.17% and c by 0.65%.", "The r²SCAN+rVV10 gap changes by −73 meV when squeezed and by +75 meV when stretched, so dE/d ln V is 3.70 eV and dE/dP is −135.9 meV per GPa.", "The gap stays direct, so the least direct gap has nearly the same slope.", "Spin–orbit coupling more than halves the gap in r²SCAN+rVV10, so these values, which leave it out, may be far off.", "The remaining notes are on the crystal's structure and ground state.", "Learned potentials relaxed some other structures of this formula and put them higher, and DFT didn't calculate them, so one may still be lower."]}, "run_times": {"this_property": ["r²SCAN+rVV10 relaxation in a fixed cell, 7 runs (5 atoms, 338 k-points): from 5 s (1 step) to 26 s (3 steps) on 16 vCPUs, summing to 2.0 min.", "r²SCAN+rVV10 single point with band energies, 3 runs (5 atoms, 144 k-points, bands at 34 k-points): 7 s each on 4 vCPUs (AMD EPYC), summing to 21 s.", "Together these used 34 vCPU-minutes."]}}